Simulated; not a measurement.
{"subject": "Diffusion of one Pt adatom on Cu(110)", "series": ["Adatoms on Cu(110), in which the adatom changes", "Pt adatoms on metals' fcc (110) faces, in which the substrate's metal changes"], "substrate": "The cell has Cu₈₄ and one adatom, in 10.07 × 10.68 Å at 90°, and is 23.1 Å high. It was cut from the fcc crystal (a = 3.561 Å in r²SCAN+rVV10), with close-packed rows along x, and its lowest 36 atoms are held. The clean slab was relaxed in each semilocal method, also from one random shake, which found nothing lower by over 0.02 eV. No other reconstruction was tried, whatever the real face does.", "method": {"r²SCAN+rVV10": "Plane-wave PAW in the DFT code, with a cutoff of 570 eV (the middle of a smooth one), 3 × 3 k-points centred on Γ, Gaussian smearing of 0.15 eV extrapolated to zero, and a dipole correction. Sites and saddles were run without spin, unless a test of each found a lower magnetic state. Each site and saddle is converged to 0.03 eV/Å on DFT's own forces, and each saddle's DFT curvature along its path is negative or nearly zero, unless a doubt says otherwise. Forces had an SCF tolerance of 1e-6 eV an atom, which is looser than the default. Each energy had the default, and the program's search for lower electronic states.", "PBEsol": "Converged in the same way at its own lattice constant (+0.1%), with a cutoff of 420 eV. Its points began at r²SCAN+rVV10's, and it had no search of its own for other sites or paths.", "RPBE": "Converged in the same way at its own lattice constant (+3.2%), with a cutoff of 420 eV. Its points began at r²SCAN+rVV10's, and it had no search of its own for other sites or paths.", "search": "The learned potential PET-MAD-S v1.6.0, corrected to this case's 16 r²SCAN+rVV10 points, proposed the structures. From 7 unlike places it found 1 site and traced 2 paths between sites, and 2 exchanges with one surface atom, of which DFT followed the lowest if it came within about 0.6 eV of the hops. Every energy here is DFT's, but which sites a saddle joins, and the stability of each point in other directions, rest on that corrected potential.", "left_out": "The energies have no zero-point or thermal part, and no spin–orbit coupling. The cell is neutral, and the surface has no defects but those named."}, "known_errors": ["Against 87 measured barriers on flat faces, mostly of metals, r²SCAN+rVV10's median error is 26% (0.08 eV), more often too high than too low, which misses our mark of 20%. Between cases that share an adatom or a substrate and differ by over 0.1 eV, it has the right order in 169 of 186 pairs, with a mean error of 47% of the mean difference. The measurements have errors too, and those of different laboratories sometimes differ severalfold. On the 67 that all three have, the median errors are 25% in r²SCAN+rVV10, 26% in PBEsol and 19% in RPBE.", "Against 26 measured adsorption energies of metal atoms, nearly all on metals, r²SCAN+rVV10's median error is 26% (0.53 eV; always guessing the measured median gives 15%), and it binds too strongly in 21. That misses our mark of 10%.", "A harder search from other starts, begun on another potential, was made for 24 random cases of this sort. It changed none of 31 barriers by over 0.03 eV, and 2 more had a value in only one of the searches. Rearranged structures are only met by chance, and it met one over 0.1 eV below the usual search's lowest in 1 of those cases. In one its lowest site was 1.6 eV (20%) higher.", "In 15 random cases on flat metals, two more layers with a finer k-mesh and more vacuum changed barriers by a mean of 0.01 eV (2% of their mean size) and at most 0.03 eV, and adsorption energies by a mean of 0.04 eV (1% or less of their mean size) and at most 0.14 eV. In 1 case the larger cell gave no barrier. In one more the two cells' lowest sites were unlike structures, 2.8 eV apart.", "In 11 random cases on flat metals, a wider cell changed barriers by a mean of 0.01 eV (3% of their mean size) and at most 0.07 eV, and adsorption energies by a mean of 0.04 eV (1% of their mean size) and at most 0.11 eV. In one more the two cells' lowest sites were unlike structures, 1.1 eV apart."], "meanings": "An adsorption energy is from the clean slab and the free atom, and is negative where the atom binds. A barrier for hopping is the highest saddle on the lowest route that was found from the adatom's lowest site to a copy of it, less that site's energy. A structure counts as rearranged, and not as a site, if an atom of the slab has left its place, or if the adatom lies over 2 Å below where it would touch the slab from above (by covalent radii). In an exchange the adatom takes a surface atom's place, and that atom becomes the adatom. Its barrier also counts from the lowest site.", "energies_eV": {"barrier for hopping, in the easiest direction": {"r²SCAN+rVV10": 0.507, "PBEsol": 0.515, "RPBE": 0.454}, "barrier for hopping, in any other direction": {"r²SCAN+rVV10": 2.131, "PBEsol": 2.134, "RPBE": 1.733}, "barrier for exchange with a surface atom": {"r²SCAN+rVV10": 0.31, "PBEsol": 0.323, "RPBE": 0.288}, "adsorption energy": {"r²SCAN+rVV10": -5.841, "PBEsol": -6.038, "RPBE": -4.734}}, "agreement_between_methods": ["The barrier for hopping spans 0.061 eV among these 3 methods, or 12% of their mean size.", "The adsorption energy spans 1.304 eV among these 3 methods, or 24% of their mean size.", "Of the easiest hop and exchange, exchange is lower in r²SCAN+rVV10, PBEsol and RPBE.", "They agree on the sign of each energy that more than one of them gives."], "rates_per_second": {"about": "At 25, 100, 250 and 400 °C, for crossing one copy of that saddle from the site that its barrier counts from, by transition-state theory with no tunnelling or recrossing. Every method takes r²SCAN+rVV10's prefactors, which treat the adatom alone, on a held slab, as a quantum harmonic oscillator. The prefactors haven't been checked against measurements, and an error of 0.1 eV in a barrier changes a rate 49-fold at 25 °C and 5.6-fold at 400 °C.", "hopping, in the easiest direction": {"prefactor": "1.8e12, 1.8e12, 1.8e12, 1.8e12 (from vibrations of 2.1, 3.3 and 3.8 THz at the site, and 3.7 and 3.9 THz across the saddle)", "r²SCAN+rVV10": "4.9e3, 2.6e5, 2.4e7, 2.9e8", "PBEsol": "3.6e3, 2.0e5, 2.0e7, 2.6e8", "RPBE": "3.9e4, 1.4e6, 7.8e7, 7.3e8", "fastest_over_slowest": "11, 6.7, 3.9, 2.9"}, "hopping, in any other direction": {"prefactor": "2.2e12, 2.2e12, 2.2e12, 2.2e12 (from vibrations of 2.1, 3.3 and 3.8 THz at the site, and 2.9 and 4.2 THz across the saddle)", "r²SCAN+rVV10": "2.1e-24, 3.6e-17, 6.4e-9, 2.4e-4", "PBEsol": "1.8e-24, 3.3e-17, 6.0e-9, 2.3e-4", "RPBE": "1.1e-17, 8.6e-12, 4.4e-5, 2.3e-1", "fastest_over_slowest": "6.0e6, 2.6e5, 7.3e3, 1.0e3"}, "exchange with a surface atom": {"prefactor": "1.8e12, 1.8e12, 1.8e12, 1.8e12 (assumed to be that for hopping in the easiest direction, so these rates may be tenfold off or more)", "r²SCAN+rVV10": "1.1e7, 1.2e8, 1.9e9, 8.8e9", "PBEsol": "6.4e6, 8.0e7, 1.4e9, 7.0e9", "RPBE": "2.5e7, 2.4e8, 3.1e9, 1.3e10", "fastest_over_slowest": "3.9, 3, 2.2, 1.8"}}, "routes_in_r²SCAN+rVV10": {"barrier for hopping, in the easiest direction": "The route runs along the close-packed rows. On the corrected potential the route has 1 move, of 2.5 Å, and advances by (2.5, 0.0) Å.", "barrier for hopping, in any other direction": "The route runs across the close-packed rows. On the corrected potential the route has 1 move, of 3.6 Å, and advances by (0.0, 3.6) Å.", "barrier for exchange with a surface atom": "On the corrected potential the Cu atom that is pushed out ends 4.4 Å from where the adatom was, across the close-packed rows."}, "sites_and_saddles_in_r²SCAN+rVV10": {"lowest site": {"place": "a hollow of the trough", "nearest_neighbours_A": "1 Cu at 2.45, 4 Cu at 2.50", "height_over_the_clean_slab's_outermost_atom_A": 1.21, "most_displaced_atom_of_the_slab": "Cu, by 0.10 Å", "adatom's_Bader_charge_e": -0.59, "adatom's_Hirshfeld_moment_muB": 0.0, "change_in_the_work_function_eV": 0.09, "atoms_around_the_adatom_A": "Pt 0.00 0.00 0.00; Cu 0.00 0.00 -2.45; Cu 1.27 1.81 -1.17; Cu 1.27 -1.81 -1.16; Cu -1.28 1.81 -1.16; Cu -1.28 -1.81 -1.17; Cu 2.52 0.00 -2.34; Cu -2.53 0.00 -2.34"}, "saddle of the hop in the easiest direction": {"energy_over_the_lowest_site_eV": 0.507, "place": "a long bridge, in the trough", "nearest_neighbours_A": "2 Cu at 2.38, 2 Cu at 2.56", "height_over_the_clean_slab's_outermost_atom_A": 1.15, "most_displaced_atom_of_the_slab": "Cu, by 0.31 Å", "adatom's_Bader_charge_e": -0.59, "adatom's_Hirshfeld_moment_muB": 0.0, "change_in_the_work_function_eV": 0.07, "adatom's_rough_share_of_the_motion_along_the_path": 0.82, "atoms_around_the_adatom_A": "Pt 0.00 0.00 0.00; Cu 0.00 -2.08 -1.15; Cu 0.00 2.08 -1.15; Cu 1.23 0.00 -2.25; Cu -1.23 0.00 -2.25; Cu 2.47 1.77 -1.09; Cu -2.47 1.77 -1.09; Cu 2.47 -1.77 -1.09; Cu -2.47 -1.77 -1.09; Cu 0.00 1.80 -3.59; Cu 0.00 -1.80 -3.59"}, "saddle of the hop in another direction": {"energy_over_the_lowest_site_eV": 2.131, "place": "a short bridge, on a row", "nearest_neighbours_A": "2 Cu at 2.33", "height_over_the_clean_slab's_outermost_atom_A": 1.86, "most_displaced_atom_of_the_slab": "Cu, by 0.14 Å", "adatom's_Bader_charge_e": -0.49, "adatom's_Hirshfeld_moment_muB": 0.0, "change_in_the_work_function_eV": 0.16, "adatom's_rough_share_of_the_motion_along_the_path": 0.94, "atoms_around_the_adatom_A": "Pt 0.00 0.00 0.00; Cu 1.39 0.00 -1.87; Cu -1.40 0.00 -1.86; Cu 0.00 -1.75 -2.96; Cu 0.00 1.75 -2.96; Cu 1.26 -3.55 -1.84; Cu -1.26 -3.55 -1.84; Cu 1.26 3.55 -1.84; Cu -1.26 3.55 -1.84"}, "saddle of the exchange": {"energy_over_the_lowest_site_eV": 0.31, "nearest_neighbours_A": "1 Cu at 2.40, 1 Cu at 2.45, 1 Cu at 2.46, 1 Cu at 2.54, 1 Cu at 2.63, 1 Cu at 2.86", "height_over_the_clean_slab's_outermost_atom_A": 0.94, "most_displaced_atom_of_the_slab": "Cu, by 0.99 Å, with its neighbours 1 Cu at 2.35, 1 Cu at 2.37, 1 Pt at 2.45, 1 Cu at 2.56, 2 Cu at 2.66 Å", "adatom's_Bader_charge_e": -0.64, "adatom's_Hirshfeld_moment_muB": 0.0, "change_in_the_work_function_eV": 0.13, "adatom's_rough_share_of_the_motion_along_the_path": 0.42, "atoms_around_the_adatom_A": "Pt 0.00 0.00 0.00; Cu 0.75 0.31 -2.26; Cu -0.58 -2.34 -0.43; Cu -0.60 2.22 -0.89; Cu 1.88 -1.46 -0.89; Cu -1.73 0.27 -1.97; Cu 1.89 1.96 -0.86; Cu -2.97 -1.54 -0.88; Cu -0.53 -1.51 -3.34; Cu -3.07 2.10 -0.91; Cu 3.26 0.28 -2.08; Cu 0.76 -3.29 -2.15; Cu -0.53 2.11 -3.37"}, "end of the exchange": {"nearest_neighbours_A": "1 Cu at 2.50, 1 Cu at 2.53, 3 Cu at 2.54, 1 Cu at 2.56, 1 Cu at 2.57, 1 Cu at 2.58", "height_over_the_clean_slab's_outermost_atom_A": 0.11, "most_displaced_atom_of_the_slab": "Cu, by 2.54 Å, with its neighbours 1 Cu at 2.36, 1 Cu at 2.41, 1 Cu at 2.46, 1 Cu at 2.47, 1 Pt at 2.50 Å", "place": "in the place of the atom that it pushed out", "adatom's_Bader_charge_e": -0.66, "adatom's_Hirshfeld_moment_muB": 0.0, "change_in_the_work_function_eV": 0.03, "atoms_around_the_adatom_A": "Pt 0.00 0.00 0.00; Cu -1.36 -1.83 1.03; Cu 2.53 0.00 -0.07; Cu -1.27 1.80 -1.26; Cu 1.27 -1.81 -1.24; Cu 1.27 1.80 -1.25; Cu -2.56 0.03 -0.05; Cu 0.00 0.00 -2.56; Cu -1.28 -1.81 -1.33; Cu -0.01 3.56 -0.10; Cu 2.52 -0.01 -2.53; Cu -2.54 0.00 -2.54; Cu -0.02 -3.59 -0.07"}}, "clean_surface": {"work_function_eV": {"r²SCAN+rVV10": 4.44, "PBEsol": 4.48, "RPBE": 4.18}, "top_layer's_d_band_centre_from_the_Fermi_level_eV": {"r²SCAN+rVV10": {"Cu": -2.43}}}, "free_atom": {"moment_muB": {"r²SCAN+rVV10": 2.0, "PBEsol": 2.0, "RPBE": 2.0}, "has_fractional_occupations_in": ["PBEsol"]}, "run_times": ["r²SCAN+rVV10 relaxation of a bulk metal in the DFT code (1 atoms): 8 s on 8 vCPUs (AMD EPYC).", "r²SCAN+rVV10 relaxation of a clean slab (84 atoms): 425 s on 16 vCPUs (AMD EPYC).", "search for sites and paths on the learned potential PET-MAD-S v1.6.0 (85 atoms): 196 s on 8 vCPUs (AMD EPYC).", "r²SCAN+rVV10 single points that steer the search in the DFT code, 4 runs (85 atoms): 451 to 822 s each on 16 vCPUs (Intel Xeon).", "search for sites and paths on the learned potential PET-MAD-S v1.6.0, corrected to the DFT points so far, 2 runs (85 atoms): 467 to 495 s each on 8 vCPUs (AMD EPYC).", "r²SCAN+rVV10 points that settle a minimum, and its search for lower states, in the DFT code, 2 runs (85 atoms): 774 to 816 s each on 16 vCPUs (AMD EPYC, Intel Xeon).", "r²SCAN+rVV10 points that settle a saddle, and its search for lower states, in the DFT code, 3 runs (85 atoms): 794 to 1,345 s each on 16 vCPUs (AMD EPYC).", "r²SCAN+rVV10 single point of a clean slab, with the search for lower states, in the DFT code (84 atoms): 1,693 s on 16 vCPUs (Intel Xeon).", "r²SCAN+rVV10 states of a free atom in the DFT code (1 atoms): 323 s on 8 vCPUs (AMD EPYC).", "r²SCAN+rVV10 single points for the adatom's vibrations in the DFT code, 3 runs (85 atoms): 380 to 797 s each on 16 vCPUs (AMD EPYC, Intel Xeon).", "PBEsol relaxation of a bulk metal in the DFT code (1 atoms): 7 s on 8 vCPUs (AMD EPYC).", "PBEsol relaxation of a clean slab, 2 runs (84 atoms): 30 to 245 s each on 16 vCPUs (AMD EPYC).", "PBEsol single point of a clean slab, with the search for lower states, in the DFT code (84 atoms): 241 s on 16 vCPUs (AMD EPYC).", "PBEsol states of a free atom in the DFT code (1 atoms): 16 s on 8 vCPUs (AMD EPYC).", "PBEsol points that settle a minimum, and its search for lower states, in the DFT code (85 atoms): 377 s on 16 vCPUs (Intel Xeon).", "PBEsol points that settle a saddle, and its search for lower states, in the DFT code, 3 runs (85 atoms): 352 to 887 s each on 16 vCPUs (AMD EPYC, Intel Xeon).", "RPBE relaxation of a bulk metal in the DFT code (1 atoms): 6 s on 8 vCPUs (AMD EPYC).", "RPBE relaxation of a clean slab, 2 runs (84 atoms): 29 to 254 s each on 16 vCPUs (AMD EPYC).", "RPBE single point of a clean slab, with the search for lower states, in the DFT code (84 atoms): 245 s on 16 vCPUs (AMD EPYC).", "RPBE states of a free atom in the DFT code (1 atoms): 24 s on 8 vCPUs (AMD EPYC).", "RPBE points that settle a minimum, and its search for lower states, in the DFT code (85 atoms): 252 s on 16 vCPUs (AMD EPYC).", "RPBE points that settle a saddle, and its search for lower states, in the DFT code, 3 runs (85 atoms): 379 to 778 s each on 16 vCPUs (Intel Xeon)."]}